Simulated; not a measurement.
{"formula": "Hf2Nb4In3C3", "space_group": "C2/c", "property": "relaxed structure and formation energy", "method": {"name": "r²SCAN", "program": "dft", "known_error": "On alloys and other crystals with few anions or none in our tests, it missed measured formation enthalpies by 0.05 eV per atom and volumes by 1.5% on average. Its competing phases and elements may have used any of our builds. Put on one zero, their energies agreed within 0.13 meV per atom in nine of ten, but about one magnetic run in fifty ended in another state."}, "notes": ["A learned potential took the relaxation's first steps, and DFT finished it. No distortion of lower symmetry was looked for, except any that an order of spins or orbitals brings, so the crystal may be unstable against one.", "The values with spin–orbit coupling rest on a further run, with no atom moved. All the others leave it out.", "The hull is built from a list of measured and predicted phases of these elements, in the same method. Most of those were relaxed by a learned potential and then loosely by DFT, which in a few left the potential's cell as it was.", "In our tests the cohesive energies of 22 transition metals missed by 0.4 eV per atom on average, and a compound carries its elements' errors in proportion.", "The states at the Fermi level are averaged over about 0.1 eV.", "A label such as Nb1 counts that element's sites, in the structure's order.", "Our list of phases has no other structure of this formula, so none was compared."], "structure": {"cell": {"a": 9.613, "b": 5.553, "c": 14.991, "beta": 102.38}, "sites": [["Hf", "8f", 0.0525, 0.0823, 0.9116], ["Nb", "8f", 0.1102, 0.4136, 0.0809], ["Nb", "8f", 0.2244, 0.4179, 0.4189], ["In", "4e", 0, 0.5682, 0.25], ["In", "8f", 0.1747, 0.091, 0.2508], ["C", "4c", 0.25, 0.25, 0], ["C", "8f", 0.0839, 0.2516, 0.5]], "relaxed_in": "r²SCAN", "before_relaxation": {"source": "a calculated one from the Open Quantum Materials Database", "space_group": "C2/c", "cell": {"a": 9.657, "b": 5.583, "c": 15.051, "beta": 102.38}, "sites": [["Hf", "8f", 0.0531, 0.0823, 0.9125], ["Nb", "8f", 0.1102, 0.4142, 0.0811], ["Nb", "8f", 0.2242, 0.4179, 0.4189], ["In", "4e", 0, 0.5712, 0.25], ["In", "8f", 0.1736, 0.0908, 0.2506], ["C", "4c", 0.25, 0.25, 0], ["C", "8f", 0.0836, 0.2505, 0.5]]}}, "values": {"formation_energy_eV_per_atom": -0.632, "energy_above_hull_meV_per_atom": 0, "cohesive_energy_eV_per_atom": 6.34, "band_gap_eV": 0.0, "states_at_fermi_level_per_eV_per_atom": 0.32, "unenhanced_sommerfeld_coefficient_mJ_per_K2_per_mol_of_atoms": 0.76, "density_g_per_cm3": 9.43, "volume_Å3_per_atom": 16.28, "magnetic_order": "none", "formation_energy_with_spin_orbit_eV_per_atom": -0.636, "band_gap_with_spin_orbit_eV": 0.0, "states_at_fermi_level_with_spin_orbit_per_eV_per_atom": 0.32, "dimensions_of_bonding": 3, "is_polar": false, "nearest_neighbours_Å": {"Nb–C": 2.19, "Hf–C": 2.26, "Hf–In": 3.05}, "neighbours": {"Hf": "3 C (2 at 2.26 and 1 at 2.27 Å), 3 In (1 at 3.05 and 2 at 3.06 Å), 8 Nb (2 at 3.09, 2 at 3.18 and 4 at 3.22 Å) and 1 Hf at 3.17 Å", "Nb1 and Nb2": "3 C at 2.19 to 2.20 Å, 5 Nb at 3.02 to 3.22 Å, 3 In at 3.06 to 3.07 Å and 4 Hf at 3.09 to 3.22 Å", "In1 and In2": "2 Hf at 3.05 to 3.06 Å, 4 Nb at 3.06 to 3.07 Å and 6 In at 3.13 to 3.35 Å [anticuboctahedron]", "C1 and C2": "4 Nb at 2.19 to 2.20 Å and 2 Hf at 2.26 to 2.27 Å [CNb₄Hf₂ octahedron, angles 86 to 94°]"}, "lowest_mixture_of_other_formulas": [{"formula": "Nb2InC", "space_group": "P6_3/mmc", "share_of_atoms": 0.5, "formation_energy_eV_per_atom": -0.525, "structure_is_from": "the Materials Project"}, {"formula": "Hf4Nb2In3C3", "space_group": "C2/c", "share_of_atoms": 0.5, "formation_energy_eV_per_atom": -0.727, "structure_is_from": "OQMD"}], "energy_above_that_mixture_meV_per_atom": -7}, "notes_on_the_results": {"notes": ["Through its 3 C, Hf shares edges with 1 Hf and 2 Nb, and corners with 1 Hf (Hf–C–Hf 180°) and 8 Nb. Through its 3 C, each Nb shares edges with 1 Hf and 2 Nb, and corners with 4 Hf and 5 Nb (Nb–C–Nb 93 to 180°). That count leaves out In.", "The formation energy is relative to hcp Hf, bcc Nb, tetragonal In and graphite.", "The relaxed crystal is itself among the listed phases, one from OQMD.", "No lower state came from starting with parallel spins."]}, "run_times": {"relaxation_and_ground_state": ["The learned potential PET-MAD, first guess at the structure, which DFT may not use (24 atoms): 15 s on 4 vCPUs (Intel Xeon).", "r²SCAN single point (24 atoms, 24 k-points, spin-polarised): 38 s on 4 vCPUs (AMD EPYC).", "r²SCAN single point, 4 runs (24 atoms): from 12 s (90 k-points, light settings) to 31 s (243 k-points) on 16 vCPUs, summing to 87 s.", "r²SCAN relaxation (24 atoms, 96 k-points, 6 steps): 24 s on 16 vCPUs (AMD EPYC).", "r²SCAN single point with band energies (24 atoms, 120 k-points, bands at 164 k-points): 44 s on 16 vCPUs (AMD EPYC).", "r²SCAN single point with density of states (24 atoms, 54 k-points, 432-point k-mesh for the density of states): 24 s on 16 vCPUs (AMD EPYC).", "r²SCAN+SOC single point with density of states (24 atoms, 54 k-points, 432-point k-mesh for the density of states): 88 s on 16 vCPUs (AMD EPYC).", "Together these used 75 vCPU-minutes."]}}